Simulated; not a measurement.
{"formula": "TlDySe2", "space_group": "R-3m", "property": "band gap under pressure", "method": {"name": "r²SCAN+rVV10, from cells of slightly less and more volume with the shape and atoms relaxed, at 0 K", "program": "our DFT code", "known_error": "In our tests of r²SCAN on nine mostly stiff crystals without moments, the gap's dE/d ln V was on average 1.0 eV from the measured one and its dE/dP 7 meV per GPa, though a soft crystal's error per GPa can be many times that; none of those tests used our PAW files with 4f in the core."}, "notes": ["With 4f held in the core, the band edges are those of the other electrons, and the real crystal may have a 4f level between them.", "The slopes leave out spin–orbit coupling, which can change them.", "The remaining notes are on the crystal's structure and ground state.", "Dy is calculated as trivalent, with its 4f electrons held in the core, so their moment and levels are left out. Its PAW file is pslibrary's, regenerated with an added f projector that was set by agreement with VASP.", "The gap in r²SCAN+rVV10 is typically 20 to 30% too narrow, by our tests.", "The ground state's values with spin–orbit coupling are our DFT code's without it, plus the changes that VASP finds in r²SCAN, since our DFT code can't add it with our PAW files that hold 4f electrons in the core."], "caution": "Some of these results are doubtful; see the notes after them.", "structure": {"cell": {"a": 4.127, "c": 23.085}, "sites": [["Tl", "3a", 0, 0, 0], ["Dy", "3b", 0, 0, 0.5], ["Se", "6c", 0, 0, 0.2353]], "relaxed_in": "r²SCAN+rVV10", "starting_structure": "a calculated one from the Materials Project"}, "values": {"gap_slope_with_pressure_meV_per_GPa": null, "gap_slope_with_log_volume_eV": null, "least_direct_gap_slope_with_log_volume_eV": 0.96, "hydrostatic_bulk_modulus_GPa": 46.6}, "ground_state": {"method": "r²SCAN+rVV10", "program": "our DFT code", "energy_above_hull_meV_per_atom": 0, "band_gap_eV": 1.43, "band_gap_with_spin_orbit_eV": 1.34, "magnetic_order_without_4f_moments": "none"}, "notes_on_the_results": {"notes": ["With 2% less and more volume (steps of 0.02 in ln V), and the shape and atoms relaxed, the pressure changes by +0.98 and −0.89 GPa, which is a bulk modulus of 46.6 GPa. Each 1% of volume changes a by 0.34% and c by 0.32%.", "The r²SCAN+rVV10 gap changes by −91 meV when squeezed and by +68 meV when stretched. Those make no single slope, as the bottom of the conduction bands moves to another k-point when squeezed. The squeezed side alone gives a dE/d ln V of 4.55 eV and the stretched side 3.42, and neither counts as a result.", "The least direct gap changes by −23 meV when squeezed and by +15 meV when stretched, so its dE/d ln V is 0.96 eV and its dE/dP is −20.5 meV per GPa. The two sides differ, so that slope is rough.", "A slope of under 1 eV in the volume is within the method's error, so even its sign is unsure."]}, "run_times": {"this_property": ["Our DFT code, r²SCAN+rVV10 relaxation in a fixed cell, 5 runs (4 atoms, 392 k-points): from 11 s (1 step) to 18 s (3 steps) on 4 vCPUs (AMD EPYC), summing to 72 s.", "Our DFT code, r²SCAN+rVV10 single point with band energies, 3 runs (4 atoms, 100 k-points): from 7 s to 8 s (both of those: bands at 40 k-points) on 4 vCPUs (AMD EPYC), summing to 22 s.", "Together these used 6.3 vCPU-minutes."]}}